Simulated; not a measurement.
{"material": "amorphous Al₇₃Si₂₇ oxide", "family": "amorphous high-κ oxides", "design": {"base": "Al", "second": "Si", "second_percent": 27, "third": null, "third_percent": 0, "fourth": null, "fourth_percent": 0, "nitrogen": 0}, "nominal_atomic_percent": {"Al": 27.7, "O": 62.05, "Si": 10.25}, "method": "The learned potential PET-MAD-S 1.6 cooled 6 melts of about 101 atoms (starting temperature 3500 to 4100 K) at 77 to 90 K/ps, with its pressure corrected to DFT's, to 45% of their starting temperature, and then to 300 K in a few ps. r²SCAN+rVV10 then relaxed each glass's atoms and volume at 0 K. Springs kept the hot anions from pairing. So fast a quench leaves more disorder than a real glass has, and the composition may really crystallise or unmix. VASP then calculated the cells in r²SCAN+rVV10 at one k-point, without spin. A cell counts as relaxed if no force is over 0.15 eV/Å. A learned potential proposes how the ions follow a strain or a field, and directions in which it slides are pinned. That can leave one cell's modulus a fifth too high. The moduli are Voigt's averages, an upper bound. Neighbours are counted within 1.32 times the cation's usual distance to its three nearest anions, and their means are over the cations. The mean bond length averages each kind of bond's median. The formation energy is from the elements' crystals and molecules, whose runs had their own cutoff and k-meshes, with no correction. The electrons' responses are plain r²SCAN's. The spectrum is of independent electrons on a finer mesh, with the empty bands raised by HSE06's shift. Tauc's line is fitted where α is 30,000 to 200,000 per cm, and no gap is given where it ends well below the cells' lowest transitions. The index is at 633 nm, from ε∞ in a finite field, with that spectrum's dispersion.", "check_against_measurements": {"summary": "Against measurements on dense films and bulk glasses of oxides and oxynitrides, this method's mean error, and its root-mean-square error in a change, were: density 1% low and 5% (45 cases); Young's modulus 18% low and 21% (29 cases); index 1% high and 3% (34 cases); dielectric constant κ 3% low and 37% (76 cases); Tauc gap 13% low and 23% (31 cases, and 1 with no value). Over amorphous materials of all sorts, they were 1% high and 2% for 50 bond lengths, and 1% high and 13% for 53 coordination numbers. No formation energy or thermal conductivity was compared.", "properties": {"density": {"bar": "met", "least_change_taken_as_resolved": "12%"}, "Young's modulus": {"bar": "missed, with an error in a change of 21% (23% among films), against a bar of 11% and 64% for predicting no change", "least_change_taken_as_resolved": "26%"}, "refractive index": {"bar": "missed, with an error in a change of 4.1% among films, against a bar of 3.5% and 19% for predicting no change", "least_change_taken_as_resolved": "7%"}, "dielectric constant κ": {"bar": "missed, with an error in a change of 37% (45% among films), against a bar of 15% and 90% for predicting no change", "least_change_taken_as_resolved": "57%"}, "Tauc gap": {"bar": "missed, with an error in a change of 23%, against a bar of 9% and 39% for predicting no change", "least_change_taken_as_resolved": "26%"}, "mean bond length": {"bar": "missed, with an error in a change of 2.7% among films, against a bar of 2% and 22% for predicting no change", "least_change_taken_as_resolved": "4%"}, "mean coordination number": {"bar": "missed, with an error in a change of 13% (15% among films), against a bar of 10% and 69% for predicting no change", "least_change_taken_as_resolved": "17%"}}}, "density_g_per_cm3": {"mean": 2.919, "standard_error": 0.044, "cells": 6}, "youngs_modulus_gpa": {"mean": 128.48, "standard_error": 3.948, "cells": 6}, "refractive_index": {"mean": 1.625, "standard_error": 0.009, "cells": 4}, "static_dielectric_constant": {"mean": 7.145, "standard_error": 0.22, "cells": 4}, "tauc_gap_ev": {"mean": 5.889, "standard_error": 0.067, "cells": 4}, "mean_coordination": {"mean": 4.409, "standard_error": 0.036, "cells": 6}, "mean_bond_length_angstrom": {"mean": 1.768, "standard_error": 0.003, "cells": 6}, "formation_energy_ev_per_atom": {"mean": -3.121, "standard_error": 0.005, "cells": 6}, "reuss_lower_bound_on_youngs_modulus_gpa": 120.576, "neighbours": {"Al": {"O": {"number": 4.548, "median_distance_angstrom": 1.812}}, "O": {"Al": {"number": 2.032, "median_distance_angstrom": 1.812}, "Si": {"number": 0.665, "median_distance_angstrom": 1.631}}, "Si": {"O": {"number": 4.032, "median_distance_angstrom": 1.631}}}, "spectrum": {"note": "Near and below the gap it includes the defect states that so fast a quench leaves.", "photon_energy_ev": [4.9, 5.4, 5.9, 6.4, 6.9, 7.4, 7.9, 8.4, 8.9], "epsilon_2": [0.0, 0.002, 0.018, 0.058, 0.149, 0.294, 0.453, 0.665, 0.848]}, "notes_on_the_results": {"remarks": ["HSE06's highest filled and lowest empty levels at Γ, which may be a defect's, lie 5.95, 5.45, 5.58, 5.11 eV apart in the cells. It puts the six levels on each side of the gap 1.16 eV further apart, on average, than r²SCAN does.", "Tauc's line is fitted to the cells' mean r²SCAN spectrum of independent electrons, raised by that much, where α is 30,000 to 200,000 cm⁻¹. α first reaches 10,000 cm⁻¹ at 6.40 eV and 100,000 cm⁻¹ at 8.00 eV.", "The cells' own indices are 1.650, 1.622, 1.617, 1.611, and those cells' mean density is 2.938 g/cm³."]}, "run_times": ["melt and quench on the learned potential PET-MAD-S 1.6 (with VASP's single points, to correct its pressure), 6 runs (100 to 103 atoms): 4,038 to 7,303 s each on 4 vCPUs (AMD EPYC, Intel Xeon).", "r²SCAN+rVV10 relaxation in VASP, 6 runs (100 to 103 atoms): 165 to 391 s each on 16 vCPUs (AMD EPYC, Intel Xeon).", "r²SCAN response to a field in VASP, 4 runs (100 to 103 atoms): 762 to 1,053 s each on 16 vCPUs (AMD EPYC).", "r²SCAN response to a field in VASP (again, by damped steps, as the Born charges had missed their sum rule) (100 atoms): 676 s on 16 vCPUs (Intel Xeon).", "r²SCAN+rVV10 force constants in VASP, 4 runs (100 to 103 atoms): 346 to 678 s each on 16 vCPUs (AMD EPYC, Intel Xeon).", "r²SCAN+rVV10 elastic constants in VASP, 6 runs (100 to 103 atoms): 517 to 899 s each on 16 vCPUs (AMD EPYC, Intel Xeon).", "HSE06 levels in VASP, 4 runs (100 to 103 atoms): 101 to 207 s each on 16 vCPUs (AMD EPYC, Intel Xeon).", "r²SCAN optical spectrum in VASP, 4 runs (100 to 103 atoms): 263 to 502 s each on 16 vCPUs (AMD EPYC, Intel Xeon)."]}